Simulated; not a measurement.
{"formula": "Ba2Mn2OSe2F2", "space_group": "I4/mmm", "property": "lattice thermal conductivity", "of": {"temperature_K": 300}, "method": {"name": "the phonons' Boltzmann equation with three-phonon, four-phonon and isotope scattering but none by spins, and wave-like tunnelling between branches, on forces from r²SCAN", "program": "The DFT code, phono3py 4.13 and FourPhonon 1.3, with our own scripts for the force constants", "known_error": "In our test of r²SCAN near 300 K on 44 crystals that are bonded in three dimensions, it lay typically 13% above single crystals' measured values and 50% above polycrystals', and one in ten was off by a factor of 2. None of those was a metal or a magnet, or held hydrogen."}, "notes": ["The crystal is taken as perfectly ordered, and any mixing of its elements on one kind of site, as in a solid solution, would usually lower the conductivity, and greatly if their masses differ widely.", "The conductivity is a mean over directions, for the perfect lattice as it is at 0 K, whether or not that survives to this temperature.", "The force constants were fitted to the forces in 86 randomly displaced supercells, with Born charges found by perturbation theory with PBEsol+U, on the crystal as relaxed in that, with a U of 3.9 eV on Mn.", "The forces are those of the antiferromagnetic state that was calculated, at 0 K. Heat that the spins carry is left out, and so is their scattering of phonons. That scattering would lower the lattice's part, above all where the spins are disordered. In our test at 300 K, MnF₂, MnO and MnTe, and NiO and Fe₂O₃ with a U, came out at 0.7 to 1.4 times their measured conductivities, but Cr₂O₃ at 3.4 times.", "The strongest bonds set the cubic forces' share, which says little of a loosely held atom.", "The carriers' medians are weighted by the heat that each mode carries, and that of the free path needn't be the product of the other two. These medians follow whichever modes still carry the heat, so more scattering can raise them.", "Branches are counted from the lowest at each wavevector.", "The phonons' mesh has 1,014 wavevectors, and a listed mode's share of the heat is that of all its equivalent wavevectors together. The modes nearest Γ also stand for the longer waves that the mesh misses, so their shares, and those of the lowest frequencies, depend on the mesh. The four-phonon rates are sampled at random, so the lifetime and share of a mode that is scattered mostly that way can be far off.", "Tunnelling between branches is in the conductivity, and is left out of the shares of the heat and of the medians.", "The grains' walls are taken to scatter every phonon. The values by axis within one grain have the bulk crystal's tunnelling.", "The heat capacity and the diffusivity too are the vibrations' alone.", "Wavevectors q are in the reciprocal axes of the conventional cell.", "The remaining notes are on the crystal's structure and ground state.", "r²SCAN can choose the wrong magnetic order, or give one to a crystal that really has none."], "caution": "The crystal's structure or ground state is in some doubt; see the notes after the results.", "structure": {"cell": {"a": 4.239, "c": 19.886}, "sites": [["Ba", "4e", 0, 0, 0.1715], ["Mn", "4c", 0, 0.5, 0], ["O", "2a", 0, 0, 0], ["Se", "4e", 0, 0, 0.4073], ["F", "4d", 0, 0.5, 0.25]], "relaxed_in": "r²SCAN", "starting_structure": "a calculated one from the Materials Project"}, "values": {"conductivity_W_per_m_K": 2.3, "conductivity_by_axis_W_per_m_K": {"a": 2.7, "b": 2.7, "c": 1.5}, "isotopically_pure_conductivity_W_per_m_K": 2.3, "conductivity_in_100_nm_grains_W_per_m_K": 1.9, "conductivity_by_axis_within_one_100_nm_grain_W_per_m_K": {"a": 2.3, "b": 2.3, "c": 1.1}, "frequency_below_which_heat_is_carried_in_100_nm_grains_cm-1": {"50%": 68, "90%": 219}, "percent_of_heat_by_the_lowest_three_branches_in_100_nm_grains": 49, "lattice_thermal_diffusivity_mm2_per_s": 1.2, "isochoric_heat_capacity_MJ_per_m3_K": 1.95, "heat_carriers": {"median_free_path_nm": 8.5, "median_speed_km_per_s": 2.0, "median_lifetime_ps": 4.5, "percent_of_heat_capacity_that_carries_half_the_heat": 2.5}, "frequency_below_which_heat_is_carried_cm-1": {"50%": 59, "90%": 208}, "percent_of_heat_by_frequency_cm-1": {"0 to 25": 19, "25 to 50": 23, "50 to 75": 23, "75 to 100": 11, "100 to 125": 7, "125 to 150": 3, "150 to 175": 1, "175 to 200": 2, "200 to 225": 4, "225 to 250": 4, "over 250": 3}, "percent_of_heat_by_branch": {"1": 19, "2": 19, "3": 19, "4": 7, "5": 6, "6": 2, "7 to 27": 28}, "modes_that_carry_the_most_heat": [{"branch": 3, "at": "q = (0, 0, 1/3)", "equivalent_wavevectors": 2, "frequency_cm-1": 21, "speed_km_per_s": 3.7, "lifetime_ps": 81, "percent_of_heat": 4.1}, {"branch": 2, "at": "q = (1/13, 0, 0)", "equivalent_wavevectors": 4, "frequency_cm-1": 17, "speed_km_per_s": 2.8, "lifetime_ps": 61, "percent_of_heat": 3.8}, {"branch": 3, "at": "q = (1/13, 0, 0)", "equivalent_wavevectors": 4, "frequency_cm-1": 27, "speed_km_per_s": 4.4, "lifetime_ps": 22, "percent_of_heat": 3.5}, {"branch": 1, "at": "q = (1/13, 0, 1/3)", "equivalent_wavevectors": 8, "frequency_cm-1": 17, "speed_km_per_s": 2.0, "lifetime_ps": 54, "percent_of_heat": 3.1}, {"branch": 3, "at": "q = (1/13, 0, 1/3)", "equivalent_wavevectors": 8, "frequency_cm-1": 36, "speed_km_per_s": 4.2, "lifetime_ps": 9.1, "percent_of_heat": 2.2}, {"branch": 2, "at": "q = (1/13, 0, 1/3)", "equivalent_wavevectors": 8, "frequency_cm-1": 22, "speed_km_per_s": 2.6, "lifetime_ps": 21, "percent_of_heat": 2.0}, {"branch": 1, "at": "q = (1/13, 1/13, 1/3)", "equivalent_wavevectors": 8, "frequency_cm-1": 23, "speed_km_per_s": 2.2, "lifetime_ps": 24, "percent_of_heat": 1.4}, {"branch": 3, "at": "q = (1/13, 1/13, 0)", "equivalent_wavevectors": 4, "frequency_cm-1": 40, "speed_km_per_s": 4.3, "lifetime_ps": 11, "percent_of_heat": 1.4}], "heat_capacity_weighted_anharmonic_linewidth_percent_of_frequency": 3.3, "cubic_forces_at_classical_thermal_displacements_percent_of_harmonic": 20, "four_phonon_percent_of_heat_carrying_phonons_scattering": 18, "tunnelling_percent_of_conductivity": 8}, "ground_state": {"method": "r²SCAN", "program": "dft", "energy_above_hull_meV_per_atom": 0, "magnetic_order": "antiferromagnetic"}, "notes_on_the_results": {"notes": ["The conductivity would be 24% higher without four-phonon scattering, and unchanged in the relaxation-time approximation.", "Our own correction for the longest sound waves, which phono3py's mesh samples poorly, gives 9% of the conductivity.", "Tunnelling isn't calculated again for the mean values without four-phonon scattering, with one isotope of each element and in grains, but is held at 0.19 W/(m K).", "By the fitted force constants, the lowest optical mode at Γ is 68 cm⁻¹, moving the atoms mostly along c, with 46% of its kinetic energy on Ba, 24% on Se, 16% on Mn and 13% on O; and the lowest mode of the waves that double the cell, at the zone-boundary point q = (0, 0, 1), is 41 cm⁻¹, moving the atoms mostly perpendicular to c, with 75% of its kinetic energy on Ba, 14% on Se and 11% on F.", "A separate calculation of its harmonic spectrum, by frozen waves, found no imaginary mode at its own wavevectors.", "The remaining notes are on the crystal's structure and ground state.", "Without a U, the gap in r²SCAN of a compound with moments on an open d shell can be several times too narrow."]}, "run_times": {"this_property": ["Drawing of randomly displaced supercells: 2 s on 4 vCPUs (AMD EPYC).", "r²SCAN single point, 90 runs (spin-polarised): from 12 s (36 atoms, 8 k-points) to 66 s (45 atoms, 2×2×2 k-mesh) on 16 vCPUs (AMD EPYC), summing to 33 min.", "PBEsol+U single point, 2 runs (9 atoms, spin-polarised): 7 s (64 k-points) and 18 s (243 k-points) on 4 vCPUs (AMD EPYC).", "PBEsol+U relaxation (9 atoms, 64 k-points, spin-polarised, 6 steps): 18 s on 4 vCPUs (AMD EPYC).", "PBEsol+U single point with band energies (9 atoms, 243 k-points, bands at 93 k-points, spin-polarised): 13 s on 16 vCPUs (AMD EPYC).", "PBEsol+U single point with band energies, 5 runs (9 atoms, 243 k-points, bands at 9 k-points, spin-polarised): 16 to 19 s each on 4 vCPUs (AMD EPYC), summing to 88 s.", "PBEsol+U DFPT permittivity and Born charges with their ground state (9 atoms, 100 k-points, 240-point k-mesh for the field's response in a reduced basis, 576-point k-mesh for the sum of the electric susceptibility, spin-polarised): 2.9 min on 16 vCPUs (AMD EPYC).", "phono3py and FourPhonon, phonon Boltzmann transport with three-phonon scattering and randomly sampled four-phonon processes, after a fit of force constants to given forces (9 atoms, 1,014 three-phonon q-points): 3.3 min on 16 vCPUs (AMD EPYC).", "Together these used 11 vCPU-hours."]}}